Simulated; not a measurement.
{"material": "amorphous SiO₂/largely crystalline HfO₂ with an oxide layer of 75% V and 25% Tc", "family": "dipole layers between amorphous silica and largely crystalline hafnia", "design": {"dopant": "Tc", "codopant": "V", "share": 75}, "added_cations_1e14_per_cm2": {"Tc": 1.81, "V": 5.44}, "method": "Learned potentials made this structure. NEP89 quenched the two films, and PET-MAD relaxed them, and then, with every mass set to 25 u, melted the middle of the stack at 5000 K, held it at 3200 K for 4.5 ps, cooled it to 1400 K in 9 ps and then to 100 K, and relaxed it. r²SCAN at 500 eV (PAW, Γ point, dipole correction) then relaxed it for up to 12 steps, towards 0.12 eV/Å. Atoms tagged 0 stayed where the potentials put them, and those tagged 2 moved as one body. The undoped stacks' and crystalline oxides' values were calculated beforehand in the DFT code, with the same PAW files. A threshold shift is the vacuum step of a blank, which is the same stack with a layer of HfO₂, less this stack's. In trials with Tc alone, no chain of bonds joined the silica to the hafnia in 8 of 11 cells. The shift of such a cell is that of two separate faces with the oxide between them, and not of a bonded gate stack.", "check_against_measurements": "This method missed its check: for six elements, differences between mean shifts were 0.32 V off, where 0.25 was allowed and predicting no change gives 0.44. That supports a large change's direction, and not its size. The other quantities are unchecked. No measured shift was compared for Tc. No measured shift was compared for V.", "limits": "There is no silicon channel, gate metal or fixed charge, and the layer was put at the interface by hand. The potentials have no explicit long-range electrostatics. PET-MAD's energies favour large dipoles more than r²SCAN's do, so it probably exaggerates differences between layers. The slab's free faces can set its gap. The melt's height is fixed by an assumed volume for each oxide, which the added thickness mostly repeats.", "note": "This is one small glass. Its step scatters from glass to glass by 0.6 to 1.2 V, depending on the layer, so only the mean of many is a prediction. A state's shares are as the DFT code divides it among the atoms, and another division would give other shares.", "zero_of_the_shifts": "The blank only adds HfO₂ to HfO₂, which should shift nothing, yet its vacuum step lies 0.26 ± 0.05 V from that of the stack with no layer, for an unknown cause. So the zero of these shifts is unsure by about that much, and those from the blank were mostly more negative than the measured ones. This layer's mean shift is negative from the blank and positive from the stack with no layer, so the calculation doesn't show which way it moves a threshold.", "r2SCAN": {"vacuum_step_hafnia_less_silica_eV": -0.339, "slab_gap_eV": 1.147, "highest_filled_state_shares": {"Si": 0.0, "O": 0.96, "Hf": 0.04, "V": 0.0, "Tc": 0.0}, "lowest_empty_state_shares": {"Si": 0.01, "O": 0.49, "Hf": 0.02, "V": 0.01, "Tc": 0.48}, "threshold_shift_V": -1.573, "largest_force_left_eV_per_angstrom": 0.102, "dopants": {"Tc": {"effective_coordination_number": 4.01, "oxygen_bond_angstrom": 1.734, "share_of_its_oxygens_on_Si": 0.12, "share_of_its_oxygens_on_Hf": 0.62}, "V": {"effective_coordination_number": 3.97, "oxygen_bond_angstrom": 1.722, "share_of_its_oxygens_on_Si": 0.3, "share_of_its_oxygens_on_Hf": 0.57}}, "Si_O_Si_bridges": 41, "oxygens_on_one_Si": 14, "O_O_bonds": 0}, "structure_from_the_learned_potentials": {"cell_angstrom": [10.5, 10.5, 31.0], "elements": "Si Si O O O O Si Si O Si Si Si O O Si O O O O O Si Si Si O Si Si O O Si Si O Si O O O O O Si Si O O O O O O O O O O O Si O Si O O O Si O O O Si O O O O O O O O Si Si O O O O O O O O Hf Hf O Hf Hf O O Hf O O Hf Hf O O O Hf O O O O O O O Hf O O Hf Hf Hf Hf O O Hf Hf O O O Hf Hf O O O O O O Hf O O Hf Hf O O O O Hf O O Hf O O O Hf O Hf O V Tc Tc O O O O O O O V O O O O O O V O O O V O O O O O O V V", "tags": "010100010111011111010101011000001110111100011011101101011010000110011010122222112222222112211212121211111112222112212221112122121212211111221111111111111111111111111111111111", "positions_angstrom": [[0.085, 1.847, 6.538], [1.13, 8.317, 9.643], [5.733, 1.923, 9.201], [1.458, 2.007, 11.674], [9.48, 2.924, 5.907], [9.494, 8.159, 6.478], [8.336, 3.964, 6.534], [1.132, 1.261, 13.092], [6.788, 7.422, 6.248], [2.54, 3.206, 11.353], [6.914, 2.037, 10.308], [3.757, 2.103, 13.769], [6.843, 3.628, 5.959], [2.014, 9.174, 10.713], [3.56, 8.901, 11.187], [10.179, 7.939, 16.229], [3.417, 7.995, 12.532], [6.832, 7.218, 14.354], [8.656, 5.58, 6.43], [6.016, 4.864, 15.607], [0.212, 9.227, 6.829], [0.103, 4.674, 10.812], [4.4, 2.756, 8.806], [1.704, 4.53, 10.94], [8.275, 7.118, 6.91], [9.01, 6.767, 9.818], [10.195, 7.818, 10.333], [4.267, 8.167, 5.467], [3.259, 9.254, 6.217], [3.869, 7.798, 8.585], [1.657, 8.867, 6.106], [5.261, 3.991, 6.22], [10.129, 5.203, 12.276], [7.908, 6.144, 10.869], [2.604, 0.951, 13.736], [4.216, 2.88, 5.595], [4.26, 10.32, 11.514], [5.563, 0.251, 12.387], [7.058, 5.0, 11.713], [3.581, 3.065, 10.139], [1.594, 2.156, 5.989], [10.28, 0.24, 6.342], [2.362, 7.375, 9.013], [4.493, 8.151, 10.053], [8.754, 10.388, 17.429], [8.092, 7.309, 8.53], [8.288, 1.611, 9.578], [3.422, 3.29, 12.711], [6.985, 3.576, 10.918], [3.715, 9.208, 7.788], [0.041, 6.083, 13.574], [6.079, 9.422, 13.127], [5.203, 6.975, 6.146], [7.595, 4.817, 13.292], [8.313, 3.641, 8.114], [5.515, 9.06, 15.721], [6.583, 8.846, 14.556], [0.012, 2.103, 8.14], [10.079, 5.557, 9.534], [4.516, 6.73, 7.586], [3.172, 1.799, 6.266], [5.078, 5.465, 5.52], [3.427, 1.845, 7.877], [3.798, 4.79, 19.321], [9.912, 3.286, 10.409], [3.462, 0.288, 5.71], [4.916, 3.97, 7.832], [5.158, 1.391, 13.46], [6.682, 0.927, 11.456], [9.313, 2.744, 9.008], [9.792, 6.342, 16.411], [0.502, 9.185, 8.448], [8.446, 6.266, 17.257], [4.333, 4.291, 23.72], [1.856, 2.536, 25.478], [4.665, 6.04, 25.532], [9.915, 2.533, 25.533], [1.856, 6.038, 25.479], [6.538, 5.089, 18.846], [6.568, 7.789, 21.529], [3.222, 9.537, 24.005], [7.105, 9.539, 25.477], [5.81, 7.786, 25.107], [0.559, 4.283, 25.108], [4.333, 0.788, 23.721], [1.805, 7.788, 23.52], [0.558, 7.784, 25.106], [8.075, 9.444, 14.752], [3.372, 2.802, 21.774], [0.561, 0.784, 25.108], [8.473, 9.536, 24.005], [2.782, 1.448, 19.333], [8.284, 6.695, 21.387], [9.585, 0.785, 23.72], [2.336, 9.918, 19.712], [7.055, 7.784, 23.52], [6.234, 0.387, 17.652], [1.856, 9.536, 25.478], [1.47, 8.707, 20.969], [7.107, 6.039, 25.48], [4.589, 6.964, 17.394], [5.942, 9.614, 21.512], [10.248, 4.008, 21.382], [8.831, 4.443, 19.964], [5.229, 6.605, 20.833], [8.107, 6.327, 19.241], [7.182, 3.046, 20.194], [3.222, 6.04, 24.005], [5.808, 0.787, 25.108], [4.664, 9.537, 25.532], [7.103, 2.536, 25.477], [9.975, 9.234, 14.487], [3.958, 8.777, 16.976], [9.916, 6.034, 25.53], [1.805, 4.287, 23.522], [4.687, 2.927, 17.646], [8.472, 2.534, 24.006], [8.472, 6.035, 24.005], [4.662, 2.54, 25.533], [9.091, 9.441, 21.872], [7.898, 0.923, 19.949], [1.163, 4.142, 19.558], [9.583, 4.283, 23.721], [5.482, 1.618, 20.148], [3.222, 2.539, 24.005], [7.055, 0.786, 23.521], [8.502, 2.645, 21.773], [5.807, 4.288, 25.109], [10.366, 9.201, 17.982], [7.053, 4.288, 23.522], [0.29, 5.884, 21.711], [1.805, 0.789, 23.52], [9.584, 7.786, 23.718], [10.338, 7.75, 21.425], [0.194, 0.006, 19.496], [2.127, 6.732, 19.159], [6.166, 10.126, 19.666], [7.283, 1.569, 15.52], [4.334, 7.789, 23.718], [9.915, 9.534, 25.532], [9.555, 0.775, 21.101], [1.699, 2.365, 16.916], [5.087, 5.07, 17.498], [0.421, 5.622, 17.371], [3.498, 2.102, 16.804], [7.634, 1.258, 17.118], [1.855, 5.26, 18.438], [0.449, 2.178, 21.294], [3.8, 2.797, 15.22], [1.668, 6.007, 13.758], [2.77, 8.148, 15.29], [9.549, 2.282, 16.642], [7.46, 2.714, 18.073], [7.066, 8.206, 19.535], [4.418, 5.09, 20.921], [3.72, 0.484, 16.664], [1.88, 9.083, 17.88], [3.447, 0.066, 21.361], [4.325, 6.158, 14.33], [10.158, 7.632, 13.391], [0.45, 2.275, 14.231], [3.029, 7.104, 13.983], [9.829, 7.727, 19.305], [0.348, 0.02, 15.966], [3.197, 5.637, 21.884], [6.214, 5.64, 14.088], [5.623, 5.551, 12.264], [9.857, 5.591, 14.976], [2.903, 4.843, 17.088], [4.301, 9.458, 18.934], [0.206, 10.459, 13.085], [5.772, 4.004, 21.216], [0.409, 1.761, 15.93], [3.789, 1.597, 20.716]]}, "structure_after_r2SCAN": {"cell_angstrom": [10.5, 10.5, 31.0], "elements": "Si Si O O O O Si Si O Si Si Si O O Si O O O O O Si Si Si O Si Si O O Si Si O Si O O O O O Si Si O O O O O O O O O O O Si O Si O O O Si O O O Si O O O O O O O O Si Si O O O O O O O O Hf Hf O Hf Hf O O Hf O O Hf Hf O O O Hf O O O O O O O Hf O O Hf Hf Hf Hf O O Hf Hf O O O Hf Hf O O O O O O Hf O O Hf Hf O O O O Hf O O Hf O O O Hf O Hf O V Tc Tc O O O O O O O V O O O O O O V O O O V O O O O O O V V", "tags": "010100010111011111010101011000001110111100011011101101011010000110011010122222112222222112211212121211111112222112212221112122121212211111221111111111111111111111111111111111", "positions_angstrom": [[0.085, 1.847, 6.538], [1.148, 8.334, 9.643], [5.733, 1.923, 9.201], [1.534, 2.141, 11.6], [9.48, 2.924, 5.907], [9.494, 8.159, 6.478], [8.336, 3.964, 6.534], [1.203, 1.432, 13.023], [6.788, 7.422, 6.248], [2.609, 3.339, 11.324], [6.935, 2.038, 10.275], [3.846, 2.239, 13.74], [6.843, 3.628, 5.959], [2.047, 9.197, 10.693], [3.598, 8.942, 11.153], [10.451, 8.112, 16.07], [3.507, 8.026, 12.493], [7.017, 7.284, 14.237], [8.656, 5.58, 6.43], [6.269, 4.939, 15.522], [0.212, 9.227, 6.829], [0.162, 4.743, 10.719], [4.4, 2.756, 8.806], [1.767, 4.628, 10.83], [8.275, 7.118, 6.91], [9.051, 6.786, 9.778], [10.22, 7.826, 10.331], [4.267, 8.167, 5.467], [3.259, 9.254, 6.217], [3.869, 7.798, 8.585], [1.657, 8.867, 6.106], [5.261, 3.991, 6.22], [10.242, 5.33, 12.177], [7.973, 6.132, 10.818], [2.652, 1.127, 13.72], [4.216, 2.88, 5.595], [4.282, 10.366, 11.482], [5.595, 0.291, 12.344], [7.134, 4.989, 11.643], [3.654, 3.145, 10.138], [1.594, 2.156, 5.989], [10.28, 0.24, 6.342], [2.362, 7.375, 9.013], [4.518, 8.171, 10.03], [8.962, 10.509, 17.263], [8.092, 7.309, 8.53], [8.315, 1.599, 9.567], [3.484, 3.426, 12.682], [7.023, 3.578, 10.852], [3.715, 9.208, 7.788], [0.214, 6.21, 13.45], [6.148, 9.457, 13.039], [5.203, 6.975, 6.146], [7.729, 4.828, 13.192], [8.313, 3.641, 8.114], [5.769, 9.184, 15.633], [6.771, 8.91, 14.429], [0.012, 2.103, 8.14], [10.132, 5.602, 9.427], [4.516, 6.73, 7.586], [3.172, 1.799, 6.266], [5.078, 5.465, 5.52], [3.427, 1.845, 7.877], [4.048, 4.982, 19.166], [9.927, 3.356, 10.378], [3.462, 0.288, 5.71], [4.916, 3.97, 7.832], [5.201, 1.452, 13.394], [6.728, 0.939, 11.422], [9.313, 2.744, 9.008], [10.004, 6.54, 16.255], [0.502, 9.185, 8.448], [8.686, 6.512, 17.126], [4.558, 4.619, 23.446], [2.081, 2.863, 25.204], [4.89, 6.368, 25.258], [10.14, 2.861, 25.259], [2.081, 6.366, 25.205], [6.867, 5.275, 18.709], [6.743, 8.004, 21.301], [3.447, 9.865, 23.731], [7.33, 9.867, 25.203], [6.035, 8.114, 24.833], [0.783, 4.611, 24.834], [4.557, 1.116, 23.447], [2.03, 8.116, 23.246], [0.782, 8.112, 24.833], [8.26, 9.519, 14.563], [3.678, 3.23, 21.43], [0.786, 1.112, 24.834], [8.698, 9.864, 23.731], [3.163, 1.772, 18.932], [8.516, 6.971, 21.247], [9.81, 1.113, 23.446], [2.636, 10.215, 19.461], [7.28, 8.112, 23.246], [6.477, 0.653, 17.444], [2.081, 9.864, 25.204], [1.834, 8.98, 20.711], [7.332, 6.367, 25.206], [4.872, 7.106, 17.256], [6.156, 9.856, 21.267], [10.551, 4.3, 21.238], [9.165, 4.732, 19.778], [5.505, 6.695, 20.665], [8.424, 6.586, 19.119], [7.484, 3.374, 19.943], [3.446, 6.368, 23.732], [6.032, 1.114, 24.834], [4.889, 9.865, 25.258], [7.328, 2.864, 25.203], [10.163, 9.368, 14.341], [4.208, 8.906, 16.857], [10.14, 6.362, 25.256], [2.03, 4.615, 23.248], [5.037, 3.099, 17.491], [8.697, 2.862, 23.732], [8.697, 6.363, 23.731], [4.887, 2.868, 25.259], [9.433, 9.775, 21.602], [8.206, 1.206, 19.653], [1.448, 4.4, 19.38], [9.808, 4.61, 23.447], [5.78, 1.863, 19.918], [3.447, 2.867, 23.731], [7.28, 1.114, 23.247], [8.8, 2.928, 21.525], [6.032, 4.616, 24.835], [10.644, 9.424, 17.807], [7.277, 4.616, 23.248], [0.572, 6.197, 21.434], [2.03, 1.117, 23.246], [9.808, 8.114, 23.444], [10.692, 8.077, 21.267], [0.524, 0.29, 19.25], [2.425, 6.961, 18.848], [6.493, 10.363, 19.453], [7.687, 1.724, 15.337], [4.558, 8.117, 23.445], [10.14, 9.862, 25.258], [9.853, 1.099, 20.848], [1.938, 2.518, 16.73], [5.381, 5.224, 17.418], [0.666, 5.785, 17.161], [3.769, 2.243, 16.794], [7.926, 1.471, 16.966], [2.114, 5.46, 18.207], [0.762, 2.476, 21.061], [3.998, 2.943, 15.167], [1.83, 6.03, 13.69], [2.967, 8.189, 15.222], [9.833, 2.414, 16.683], [7.693, 2.994, 17.802], [7.318, 8.438, 19.342], [4.6, 5.211, 20.804], [4.015, 0.644, 16.538], [2.166, 9.302, 17.681], [3.68, 0.501, 21.084], [4.521, 6.211, 14.287], [10.442, 7.781, 13.247], [0.51, 2.459, 14.134], [3.195, 7.119, 13.943], [10.114, 7.98, 19.146], [0.561, 0.178, 15.799], [3.381, 5.971, 21.636], [6.396, 5.693, 14.014], [5.722, 5.549, 12.227], [9.97, 5.771, 14.834], [3.183, 4.948, 16.922], [4.594, 9.667, 18.754], [0.295, 10.63, 12.952], [6.065, 4.189, 20.993], [0.627, 1.921, 15.824], [4.096, 1.976, 20.391]]}, "run_times": ["melt and quench of 2 cells with the learned potential PET-MAD, 64 runs (174 atoms): 2,580 to 5,944 s each on 4 vCPUs (AMD EPYC, Intel Xeon).", "r²SCAN relaxation, 127 runs (174 atoms): 127 to 1,290 s each on 16 vCPUs (AMD EPYC, Intel Xeon).", "HSE06 single point, 4 runs (174 atoms): 1,443 to 2,003 s each on 16 vCPUs (Intel Xeon)."]}